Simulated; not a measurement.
{"step": "CCHCHCHCO* → CCHCHCHC* + O*", "face": "Ir(100)", "about": "Part of a network of reactions for the thermal atomic layer deposition of Ir on itself. The slab was cut from the crystal at rev-vdW-DF2's lattice (a = 3.859 Å), and is 7.7 Å thick, with its lowest 60% of atoms held. In rev-vdW-DF2 its surface energy is 22% above that of the lowest face that was tried, (111). In rev-vdW-DF2's tests of this slab with Cl, CO and an adatom, a finer k-mesh than the energies' moved an energy of adsorption by up to 0.009 eV (0.5%), a wider cell (where the site was the same) by 0.02 eV (0.9%), and more held layers by 0.06 eV (3.3%), where the percentages are of those energies' mean size. This face is as it was cut. A real clean Ir(100) takes on a denser, nearly hexagonal top layer, which many adsorbates undo, and which wasn't calculated.", "method": "Plane-wave PAW DFT in our DFT code. rev-vdW-DF2 made the structures and vibrations, from starts that learned potentials proposed, and r²SCAN+rVV10, optB88-vdW and RPBE are single points on those structures. optB88-vdW is close kin to rev-vdW-DF2, so their agreement shows little, and RPBE has no dispersion, so it binds large fragments too weakly. A star marks what is adsorbed. Each fragment is alone in its cell on a clean face, where a film that grows is crowded and rough. Energies are electronic, with no zero-point energy unless they say so. The slab is Ir80, with its lowest 48 atoms held, in a cell of 1.19 nm² by 25 Å, with a dipole correction. Its k-mesh is 2×2 shifted for structures and 3×3 shifted for energies, which are extrapolated from a Gaussian smearing of 0.2 eV. Each energy had a search for lower electronic states. rev-vdW-DF2's also tested for a magnet, and the other methods have spin only where it found one. Wavenumbers are with the slab held still, so by the reduced mass the stretch of a bond to one of its atoms is too low, by up to about half where that atom is much the lighter. Reactants and products are each at their lowest found, and apart, from runs that aren't among those timed here. Atoms count as bonded within 1.22 times the sum of their covalent radii plus 0.1 Å, and hollows of different stacking aren't told apart.", "search": "The learned potential PET-MAD began 18 scans and 40 guesses with the bonds half made, and refined the lowest, which it also tried at 24 other places. Another learned potential climbed from 32 copies of the lowest tops. DFT tried 3 of the lowest paths, and a lower one may exist. Moves between sites and conformers are taken to be faster than the step. One calculator jumped between all these structures, which is the likely cause of any warning on its trajectory's energy.", "known_errors": ["Against 15 barriers of small molecules on Ru, Rh, Ir and NiAl, derived from measurements (three are those of functionals that match molecular beams, one of them RPBE), the mean absolute error was 0.41 eV (46% of the mean size) in rev-vdW-DF2, 0.50 (55%) in r²SCAN+rVV10, 0.35 (39%) in optB88-vdW and 0.16 (18%) in RPBE. On average rev-vdW-DF2 put the 7 from the gas 0.56 eV (77%) too low, the 5 splittings on the surface 0.29 eV (31%) too low and the 3 recombinations 0.28 eV (22%) too high. In rev-vdW-DF2, 29 differences between them of over 0.2 eV (0.87 on average) were 58% off, and 86% had the right sign. So rev-vdW-DF2 missed our pass mark (0.2 eV and 25%, with differences under 50% off and 85% right in sign). RPBE met it. Trends between faces are barely tested. No measured case had a halogen, a precursor or a large ligand, or was on Mo or a silicide.", "A random 162 steps were searched again on PET-MAD alone, about three times as hard and from another seed. In rev-vdW-DF2 its top was over 0.1 eV lower (about 14% of a typical barrier) in 24, and that much higher in 11. Only 10 of the lower ones were converged saddles that lead to the products, and those were at most 0.5 eV lower.", "As a test of the program alone, VASP made r²SCAN+rVV10 single points on the same structures for 1099 steps of smaller fragments without spin. Its barriers differed from our DFT code's by a mean 0.004 eV (0.6% of their mean size), and by at most 0.03."], "outcome": "The top is a saddle that was converged on DFT's forces, with a negative curvature along its mode. DFT relaxations from its two sides gave the structures before and after it. Those could stop at 0.05 eV/Å, so either may be a shelf and no true minimum.", "top_above_the_reactants_eV": {"rev-vdW-DF2": 0.65, "r²SCAN+rVV10": 0.67, "optB88-vdW": 0.58, "RPBE": 0.71, "range": "0.13 eV, 20% of their mean size (0.09 eV without RPBE)"}, "reaction_energy_eV": {"rev-vdW-DF2": -0.07, "r²SCAN+rVV10": -0.24, "optB88-vdW": -0.09, "RPBE": 0.14, "range": "0.38 eV, 281% of their mean size (0.17 eV without RPBE)", "signs": "differ, but only by RPBE's"}, "rates": {"about": "By transition-state theory, at kT/h over the highest in free energy of the top and the two sides, with no tunnelling, diffusion or count of equivalent paths. Where two fragments meet, a constant is per site, and is to be multiplied by both coverages. The adsorbate's atoms vibrate harmonically on a rigid slab, with imaginary modes and those under 50 cm⁻¹ raised to that, which understates the entropy of what is loosely bound.", "°C": [200, 300, 400], "forward": {"rev-vdW-DF2_zero_point_change_to_the_top_eV": -0.02, "rev-vdW-DF2_prefactor_over_the_top_at_300_°C_per_s": "3.3e+12", "log10_rate_constant_per_s": {"rev-vdW-DF2": [5.7, 6.9, 7.8], "r²SCAN+rVV10": [5.6, 6.8, 7.7], "optB88-vdW": [6.5, 7.6, 8.4], "RPBE": [5.1, 6.4, 7.4], "range": [1.4, 1.2, 1.0], "range_without_RPBE": [0.9, 0.8, 0.7]}}, "backward": {"rev-vdW-DF2_zero_point_change_to_the_top_eV": -0.02, "rev-vdW-DF2_prefactor_over_the_top_at_300_°C_per_s": "9.4e+12", "log10_rate_constant_per_s": {"rev-vdW-DF2": [5.4, 6.8, 7.7], "r²SCAN+rVV10": [3.5, 5.2, 6.4], "optB88-vdW": [6.0, 7.3, 8.1], "RPBE": [7.0, 8.1, 8.9], "range": [3.5, 2.9, 2.5], "range_without_RPBE": [2.5, 2.1, 1.7]}}}, "in_rev-vdW-DF2": {"apart": {"CCHCHCHCO*": "C to 3 Ir; C to 1 Ir (×4)", "CCHCHCHC*": "C to 2 Ir (×2); C to 1 Ir (×3)", "O*": "O to 2 Ir"}, "along_the_path": {"before": {"eV_against_the_top_on_the_structures_mesh": -0.58, "parting_C8–O9_Å": 1.41, "bonded": "C to 4 Ir; C to 1 Ir; C to 2 Ir; O to 2 Ir"}, "top": {"eV_against_the_top_on_the_structures_mesh": 0.0, "parting_C8–O9_Å": 1.99, "bonded": "C to 4 Ir; C to 1 Ir; C to 2 Ir; O to 2 Ir"}, "after": {"eV_against_the_top_on_the_structures_mesh": -0.52, "parting_C8–O9_Å": 3.03, "bonded": "C to 4 Ir; C to 1 Ir; C to 2 Ir; O to 2 Ir"}}, "at_the_top": {"bonds_to_the_slab_Å": {"C1–Ir(s)": [2.13, 2.13, 2.2, 2.22], "C2–Ir(s)": [2.41], "C8–Ir(s)": [1.98, 1.99], "O9–Ir(s)": [2.01, 2.01]}, "own_bonds_Å": {"C1–C2": 1.44, "C2–H3": 1.09, "C2–C4": 1.45, "C4–H5": 1.09, "C4–C6": 1.38, "C6–H7": 1.09, "C6–C8": 1.42}, "bader_charge_e": -1.17, "bader_charges_e": {"C1": -0.44, "C2": -0.04, "H3": 0.06, "C4": 0.01, "H5": 0.04, "C6": 0.03, "H7": 0.07, "C8": -0.17, "O9": -0.74}, "work_function_eV": {"clean": 5.81, "with_it": 5.18}, "d_band_centre_of_the_bonded_atoms_when_clean_eV": -2.02, "largest_move_of_a_slab_atom_Å": 0.12, "wavenumbers_cm-1": "391i 112 189 216 287 348 365 388 433 446 502 534 543 712 774 858 921 936 1114 1182 1211 1328 1391 1462 3035 3054 3069", "structure_Å": "C1 0.00 0.00 1.07; C2 -0.65 -0.51 2.26; H3 -0.16 -1.36 2.76; C4 -1.63 0.17 3.07; H5 -1.74 -0.25 4.08; C6 -2.44 1.25 2.78; H7 -3.06 1.68 3.56; C8 -2.60 1.71 1.44; O9 -2.65 3.70 1.46; Ir(s) 1.41 -1.32 0.04; Ir(s) 1.41 1.36 0.04; Ir(s) -1.31 -1.37 0.11; Ir(s) -1.24 1.39 0.04; Ir(s) -4.01 1.37 0.08; Ir(s) -4.08 4.10 0.10; Ir(s) -1.24 4.10 0.08"}}, "run_times": ["a search for a fragment's poses with the learned potential PET-MAD (89 atoms): 1,145 s on 16 vCPUs (Intel Xeon).", "a search for a step's saddles with the learned potential PET-MAD (89 atoms): 883 s on 16 vCPUs (AMD EPYC).", "rev-vdW-DF2 search for a saddle and its ends in our DFT code, with the learned potential PET-MAD choosing the steps, 2 runs (89 atoms): 649 to 903 s each on 16 vCPUs (AMD EPYC, Intel Xeon).", "rev-vdW-DF2 relaxation of a slab in our DFT code (80 atoms): 58 s on 16 vCPUs (Intel Xeon).", "rev-vdW-DF2 single point on a slab in our DFT code, with a search for lower electronic states, 3 runs (80 to 89 atoms): 29 to 1,000 s each on 16 vCPUs (AMD EPYC, Intel Xeon).", "r²SCAN+rVV10 single point on a slab in our DFT code, with a search for lower electronic states, 2 runs (80 to 89 atoms): 193 to 280 s each on 16 vCPUs (AMD EPYC).", "optB88-vdW single point on a slab in our DFT code, with a search for lower electronic states, 2 runs (80 to 89 atoms): 49 to 141 s each on 16 vCPUs (AMD EPYC, Intel Xeon).", "RPBE single point on a slab in our DFT code, with a search for lower electronic states, 2 runs (80 to 89 atoms): 56 to 79 s each on 16 vCPUs (AMD EPYC).", "searches for saddles and their ends with a learned potential, and not DFT (89 atoms): 11 s on one shared H100.", "rev-vdW-DF2 force constants of an adsorbate by finite differences in our DFT code, 2 runs (89 atoms): 866 to 1,006 s each on 16 vCPUs (Intel Xeon)."]}